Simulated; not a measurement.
{"formula": "LaYO3", "space_group": "Imma", "property": "phonon spectrum", "method": {"name": "harmonic phonons by finite displacements in r²SCAN", "program": "Our DFT code for the forces and phonopy 4.13 for the interpolation, with our own scripts for the force constants and sums", "known_error": "In our tests of r²SCAN, 11 of 136 crystals with a measured structure had an imaginary mode, and in 7 crystals whose lowest mode was at 20i to 73i cm⁻¹, VASP's lay within 9 cm⁻¹ of it."}, "notes": ["The force constants are from frozen waves at 5 distinct wavevectors, on a superlattice that is at least 11 Å across.", "The LO–TO splitting is from Born charges and ε∞ found by perturbation theory in our DFT code with r²SCAN.", "The zone's boundary is listed only where a wave doubles the cell.", "The dispersion's lines are in the reciprocal axes of the conventional cell, and run from Γ up to the wave that doubles the primitive cell. A point with * is interpolated, which is least sure for the lowest branches, and can make a real mode imaginary. At ζ = 0 the longitudinal modes have their shift for that direction.", "A negative frequency is an imaginary one.", "Wavevectors q are in the reciprocal axes of the conventional cell. After ≡ comes the shortest equivalent one.", "The remaining notes are on the crystal's structure and ground state.", "The gap in r²SCAN is typically 20 to 30% too narrow, by our tests."], "caution": "Some of these results are doubtful; see the notes after them.", "values": {"has_imaginary_modes": true, "most_imaginary_frequency_cm-1": -104, "most_imaginary_at": "q = (0, 0, 1) ≡ (0, 1, 0)", "highest_frequency_cm-1": 652, "optical_frequencies_at_gamma_cm-1": [-59, 98, 130, 142, 157, 164, 180, 185, 198, 220, 229, 240, 246, 269, 283, 283, 334, 366, 374, 387, 406, 413, 426, 469, 504, 510, 638], "frequencies_at_zone_boundary_cm-1": {"q = (0, 0, 1) ≡ (0, 1, 0)": [-104, 67, 80, 109, 115, 122, 124, 133, 143, 162, 163, 196, 197, 237, 245, 281, 288, 319, 322, 324, 340, 343, 362, 464, 479, 487, 488, 514, 519, 652], "q = (0, 1/2, 1/2)": [-49, 26, 85, 92, 102, 105, 128, 141, 169, 182, 188, 194, 219, 230, 249, 250, 272, 294, 311, 317, 343, 348, 385, 414, 477, 488, 493, 508, 621, 622], "q = (1/2, 1/2, 0)": [56, 56, 75, 75, 123, 123, 150, 150, 182, 182, 202, 202, 231, 231, 257, 257, 285, 285, 314, 314, 372, 372, 401, 401, 448, 448, 503, 503, 614, 614], "q = (1/2, 0, 1/2)": [57, 64, 88, 102, 115, 121, 123, 137, 161, 184, 195, 201, 225, 247, 258, 264, 288, 292, 295, 297, 343, 365, 376, 423, 463, 471, 472, 515, 607, 624]}, "dispersion_cm-1": {"(ζ, 0, 0)": {"ζ = 0": [0, 0, 0, 68, 98, 130, 142, 157, 164, 185, 187, 198, 220, 240, 246, 269, 283, 283, 334, 355, 366, 374, 387, 406, 413, 426, 504, 510, 608, 638], "ζ = 1/2*": [44, 75, 79, 92, 102, 134, 142, 158, 162, 186, 206, 218, 230, 236, 241, 265, 269, 277, 315, 326, 366, 368, 378, 425, 438, 462, 499, 509, 600, 628], "ζ = 1": [-104, 67, 80, 109, 115, 122, 124, 133, 143, 162, 163, 196, 197, 237, 245, 281, 288, 319, 322, 324, 340, 343, 362, 464, 479, 487, 488, 514, 519, 652]}, "(0, ζ, 0)": {"ζ = 0": [-59, 0, 0, 0, 98, 130, 142, 157, 164, 180, 185, 198, 229, 240, 246, 265, 269, 283, 334, 365, 366, 387, 406, 413, 426, 469, 504, 510, 536, 638], "ζ = 1/2*": [-95, 59, 79, 84, 89, 121, 126, 157, 161, 175, 177, 187, 191, 231, 264, 270, 276, 313, 319, 327, 353, 373, 381, 448, 464, 466, 496, 513, 532, 646], "ζ = 1": [-104, 67, 80, 109, 115, 122, 124, 133, 143, 162, 163, 196, 197, 237, 245, 281, 288, 319, 322, 324, 340, 343, 362, 464, 479, 487, 488, 514, 519, 652]}, "(0, 0, ζ)": {"ζ = 0": [-59, 0, 0, 0, 98, 130, 142, 157, 164, 180, 192, 207, 220, 229, 240, 246, 269, 283, 334, 366, 374, 387, 406, 413, 419, 463, 469, 510, 629, 638], "ζ = 1/2*": [-50, 28, 80, 85, 92, 120, 138, 146, 153, 164, 200, 210, 218, 229, 229, 259, 281, 286, 309, 314, 349, 355, 366, 429, 472, 490, 491, 515, 607, 637], "ζ = 1": [-104, 67, 80, 109, 115, 122, 124, 133, 143, 162, 163, 196, 197, 237, 245, 281, 288, 319, 322, 324, 340, 343, 362, 464, 479, 487, 488, 514, 519, 652]}}, "density_of_states": {"bin_width_cm-1": 40, "percent_of_modes": [1, 7, 10, 8, 11, 8, 10, 8, 6, 6, 3, 6, 7, 0, 1, 5, 1], "percent_imaginary": 1.4}, "mean_frequency_cm-1": null, "zero_point_energy_meV_per_atom": null, "vibrational_entropy_J_per_K_mol_atoms": null, "isochoric_heat_capacity_J_per_K_mol_atoms": null}, "structure": {"cell": {"a": 6.009, "b": 8.673, "c": 5.939}, "sites": [["La", "4e", 0, 0.25, 0.47], ["Y", "4a", 0, 0, 0], ["O", "4e", 0, 0.25, 0.8606], ["O", "8g", 0.25, 0.0808, 0.25]], "relaxed_in": "r²SCAN", "starting_structure": "a calculated one from the Alexandria database"}, "ground_state": {"method": "r²SCAN", "program": "our DFT code", "energy_above_hull_meV_per_atom": 53, "magnetic_order": "none"}, "notes_on_the_results": {"notes": ["There are imaginary modes at 3 of the 5 wavevectors that were calculated. The lowest calculated mode is 104i cm⁻¹ at the zone-boundary point q = (0, 0, 1) ≡ (0, 1, 0). It has 60% of its kinetic energy on O and 40% on La, and moves the atoms mostly along a. O moves furthest. So the crystal would distort at 0 K, unless zero-point motion prevents it. Heat can make such a structure stable, which harmonic phonons can't show.", "The optical frequencies at Γ are without the shift of the longitudinal modes, which takes none above the highest.", "The sums over the modes don't count as values, since they need every mode to be real. With every imaginary mode, which is 1.4% of all, taken as a real one of the same size, the sums over the zone give a mean frequency of 279 cm⁻¹, a zero-point energy of 51.8 meV per atom, and at 298 K an entropy of 24.8 and a heat capacity of 20.9 J/(K·mol of atoms).", "The remaining notes are on the crystal's structure and ground state.", "Another structure of this formula, one from the Materials Project in space group Pnma, lies 37 meV per atom below the crystal."]}, "run_times": {"this_property": ["Our DFT code, r²SCAN single point, 46 runs: from 10 s (10 atoms, 4×4×4 k-mesh) to 36 s (20 atoms, 32 k-points) on 4 vCPUs (AMD EPYC), summing to 19 min.", "Our DFT code, r²SCAN DFPT permittivity and Born charges with their ground state (10 atoms, 72 k-points, further k-points of its own for the field's response): 11 s on 16 vCPUs (AMD EPYC).", "phonopy, phonon spectrum and thermal properties from given force constants (10 atoms): 4 s on 4 vCPUs (Intel Xeon).", "phonopy, phonon density of states from given force constants (10 atoms): 3 s on 4 vCPUs (Intel Xeon).", "phonopy, phonon dispersion from given force constants (10 atoms): 1 s on 4 vCPUs (Intel Xeon).", "Together these used 78 vCPU-minutes."]}}